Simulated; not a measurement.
{"formula": "KNa2PuCl6", "space_group": "R3", "property": "effective masses", "method": {"name": "r²SCAN+rVV10 without spin–orbit coupling or phonons, as the bare bands' conductivity masses, averaged over each edge's carriers at 300 K", "program": "The DFT code and BoltzTraP2 26.3.1"}, "notes": ["A carrier's mass is the harmonic mean over directions.", "The distance to the next band is the least at one k-point, among the states within 0.1 eV of the edge.", "The masses are averaged over magnetic domains.", "A density-of-states mass is that of one band with both spins which would hold as many carriers.", "The moments are held in their order, which a real crystal may have lost at 300 K. Another order, even of nearly the same energy, can halve or double a heavy mass.", "Values are capped at 50 mₑ. A heavier mass is only rough, and the interpolation's noise can make it far too light.", "In reality an actinide's 5f bands are much changed by spin–orbit coupling and by correlation, which are left out, so the figures for any edge that is made of them are only a rough guide.", "Coordinates of k are in the reciprocal axes of the conventional cell.", "The remaining notes are on the crystal's structure and ground state.", "A partly filled 5f shell has several states in r²SCAN, and a calculation can end in one that is up to 0.1 eV per atom above the lowest, with another gap and another ranking of the magnetic orders.", "r²SCAN puts the filled 5f levels of plutonium too high and the empty ones too low, so the real gap may be much wider than r²SCAN's, as it was by 1.5 to 2 eV in our tests of three dioxides.", "With spin–orbit coupling a gap in r²SCAN+rVV10 is usually too narrow, so it needn't be nearer the real one than the gap without.", "r²SCAN+rVV10 can choose the wrong magnetic order, or give one to a crystal that really has none."], "caution": "Some of these results are doubtful; see the notes after them.", "structure": {"cell": {"a": 7.122, "c": 19.148}, "sites": [["K", "3a", 0, 0, 0], ["Na", "3a", 0, 0, 0.2025], ["Na", "3a", 0, 0, 0.7144], ["Pu", "3a", 0, 0, 0.5169], ["Cl", "9b", 0.0106, 0.3472, 0.7819], ["Cl", "9b", 0.0732, 0.7183, 0.2773]], "relaxed_in": "r²SCAN+rVV10", "starting_structure": "a calculated one from the Alexandria database"}, "values": {"electron_mass_mₑ": "over 50", "electron_masses_by_direction_mₑ": {"in the ab plane": "over 50", "along c": "over 50"}, "electron_density_of_states_mass_mₑ": 24, "effective_density_of_conduction_states_at_300_K_per_cm3": 2.9e+21, "conduction_bottom_at": "zone-boundary point k = (0, 0.5, 1)", "distance_to_the_next_conduction_band_of_its_spin_eV": 0.02, "distance_to_the_conduction_bottom_of_the_other_spin_eV": 1.65, "hole_mass_mₑ": "over 50", "hole_masses_by_direction_mₑ": {"in the ab plane": "over 50", "along c": "over 50"}, "hole_density_of_states_mass_mₑ": 26, "effective_density_of_valence_states_at_300_K_per_cm3": 3.3e+21, "valence_top_at": "zone-boundary point k = (0.5, 0, 0.5)", "distance_to_the_next_valence_band_of_its_spin_eV": 0.21, "distance_to_the_valence_top_of_the_other_spin_eV": 2.5}, "ground_state": {"method": "r²SCAN+rVV10", "program": "dft", "energy_above_hull_meV_per_atom": 50, "magnetic_order": "ferromagnetic", "kind_of_order_is_decided_in_this_method": false}, "notes_on_the_results": {"notes": ["Electrons, whose edge lies at the zone-boundary point k = (0, 0.5, 1): 330 mₑ in the ab plane and 310 along c, with a harmonic mean of 320. Their density-of-states mass, that of one band with both spins which would hold as many carriers as all their valleys do, is 24.0 mₑ. At the edge's own wavevector, the next band of its spin lies 0.04 eV higher. Among the states within 0.1 eV of the edge, that vertical distance falls to about 0.02 eV. The other spin's edge lies about 1.65 eV higher.", "The valence band comes within 0.02 eV of its top at the zone-boundary point k = (0, 0.5, 1) too.", "Holes, whose edge lies at the zone-boundary point k = (0.5, 0, 0.5): 6600 mₑ in the ab plane and 64000 along c, with a harmonic mean of 9400. Their band comes within 0.02 eV of that edge at the zone-boundary point k = (0, 0.5, 1), where the gap counts as direct. Their density-of-states mass, that of one band with both spins which would hold as many carriers as all their valleys do, is 25.7 mₑ. At the edge's own wavevector, the next band of its spin lies 0.21 eV lower. Among the states within 0.1 eV of the edge, that vertical distance is no smaller. The other spin's edge lies about 2.50 eV lower.", "HSE06 puts the conduction bottom near k = (0, 0.33, 0.67), so the electrons' masses may differ from these.", "HSE06 puts the valence top near k = (0, 0.33, 0.67), so the holes' masses may differ from these.", "The gap of these bands, 1.14 eV, is well under HSE06's, 3.77, so their edges may be other states than the real ones, or have other shapes.", "The remaining notes are on the crystal's structure and ground state.", "The ground state's moments on plutonium are the spins alone, without the orbital moments that spin–orbit coupling brings. The real moments on plutonium, and their order, may be quite different, or they may vanish.", "The magnetic order is undecided, since the lowest states are too close to rank with confidence.", "A distortion to a lower symmetry strains the crystal by up to 0.3% and shifts atoms by up to 0.04 Å, which is averaged out in the structure that is given."], "on_the_method": {"known_error": "We have no test on magnets or on bands as narrow as its electrons' and holes', whose masses depend strongly on the functional, and whose real carriers often hop as small polarons."}}, "run_times": {"this_property": ["r²SCAN+rVV10 single point with band energies, 5 runs (10 atoms, 168 k-points, spin-polarised): from 4.6 min (bands at 1 k-point) to 6.9 min (bands at 320 k-points) on 16 vCPUs (Intel Xeon), summing to 30 min.", "BoltzTraP2, band interpolation and Boltzmann transport (10 atoms, 5 bands, 112 irreducible k-points): 4 s on 4 vCPUs (AMD EPYC).", "Together these used 8.0 vCPU-hours."]}}